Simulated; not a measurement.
{"fragment": "SiHCl2", "formula": "SiHCl2", "face": "CoSi₂(110)", "about": "Part of a network of reactions for the thermal atomic layer deposition of CoSi2 on itself. The slab was cut from the crystal at rev-vdW-DF2's lattice (a = 5.349 Å), and is 7.6 Å thick, with its lowest 60% of atoms held and Co and Si outermost. In rev-vdW-DF2 its surface energy is 16% above that of the lowest face that was tried, (111), at chemical potentials midway between those of the film's equilibria with its two neighbouring solids. In rev-vdW-DF2's tests of this slab with Cl, CO and an adatom, a finer k-mesh than the energies' moved an energy of adsorption by up to 0.03 eV (1.8%), a wider cell (where the site was the same) by 0.02 eV (1.3%), and more held layers by 0.03 eV (1.8%), where the percentages are of those energies' mean size.", "method": "Plane-wave PAW DFT. rev-vdW-DF2 made the structures and vibrations, from starts that learned potentials proposed, and r²SCAN+rVV10, optB88-vdW and RPBE are single points on those structures. optB88-vdW is close kin to rev-vdW-DF2, so their agreement shows little, and RPBE has no dispersion, so it binds large fragments too weakly. A star marks what is adsorbed. Each fragment is alone in its cell on a clean face, where a film that grows is crowded and rough. Energies are electronic, with no zero-point energy unless they say so. The slab is Co30Si60, with its lowest 54 atoms held, in a cell of 1.21 nm² by 25 Å, with a dipole correction. Its k-mesh is 2×2 shifted for structures and 3×3 shifted for energies, which are extrapolated from a Gaussian smearing of 0.2 eV. Each energy had a search for lower electronic states. rev-vdW-DF2's also tested for a magnet, and the other methods have spin only where it found one. Free molecules and solids were relaxed in rev-vdW-DF2 too, in cells and meshes of their own, and each method has one cutoff for them and the slab. Atoms count as bonded within 1.22 times the sum of their covalent radii plus 0.1 Å, and hollows of different stacking aren't told apart. Wavenumbers are with the slab held still, so by the reduced mass the stretch of a bond to one of its atoms is too low, by up to about half where that atom is much the lighter.", "search": "The learned potential PET-MAD relaxed 112 starts, which were made by docking it at random sites. It then tried 64 changes to the lowest. Another learned potential relaxed 144 more starts. DFT relaxed 5 of the proposed structures.", "known_errors": ["Against 9 binding energies of H, O and small molecules on Ru, Rh and Ir, derived from measurements, the mean absolute error was 0.33 eV (29% of the mean size) in rev-vdW-DF2, 0.49 (43%) in r²SCAN+rVV10, 0.33 (29%) in optB88-vdW and 0.29 (25%) in RPBE. In rev-vdW-DF2, all of them were too strong. RPBE's error is mostly that of NH₃ and two alkanes, which it binds too weakly or not at all. In rev-vdW-DF2, 7 differences between them of over 0.2 eV (0.61 on average) were 25% off, and 100% had the right sign. So rev-vdW-DF2 missed our pass mark (0.2 eV and 25%, with differences under 50% off and 85% right in sign). Trends between faces are barely tested. No measured case had a halogen, a precursor or a large ligand, or was on Mo or a compound.", "A random 75 early fragments were searched again, about three times as hard and from another seed. In rev-vdW-DF2 that found a state over 0.1 eV lower (3% of a mean formation energy) in 6 of them, by at most 0.8 eV. The larger ones among them had had about 50 to 65 starts on PET-MAD, where later ones have 112."], "first_starts_that_became_something_else_on_PET-MAD": {"SiHCl* + Cl*": 9, "SiCl2* + H*": 2}, "formation_energy_eV": {"reaction": "2 HCl(g) + SiH4(g) → SiHCl2* + 2.5 H2(g)", "rev-vdW-DF2": -2.64, "r²SCAN+rVV10": -2.9, "optB88-vdW": -2.64, "RPBE": -1.8, "range": "1.10 eV, 44% of their mean size (0.26 eV without RPBE)", "signs": "agree"}, "in_rev-vdW-DF2": {"bonded": "Si to 1 Co and 1 Si; H to 1 Co", "bonds_to_the_slab_Å": {"Si2–Co(s)": [2.27], "Si2–Si(s)": [2.35], "H3–Co(s)": [1.59]}, "own_bonds_Å": {"Cl1–Si2": 2.06, "Si2–H3": 1.69, "Si2–Cl4": 2.07}, "bader_charge_e": -0.15, "bader_charges_e": {"Cl1": -0.74, "Si2": 1.76, "H3": -0.45, "Cl4": -0.73}, "work_function_eV": {"clean": 5.09, "with_it": 5.23}, "d_band_centre_of_the_bonded_atoms_when_clean_eV": -1.17, "largest_move_of_a_slab_atom_Å": 0.21, "wavenumbers_cm-1": "43 61 67 130 134 217 265 497 525 532 1045 1609", "poses_and_their_eV_above_it_on_the_structures_mesh": [["Si to 1 Co and 1 Si; H to 1 Co", 0.0], ["Si to 1 Co", 0.12], ["Si to 1 Co and 1 Si; Cl to 1 Co", 0.16], ["Cl to 1 Si; Si to 1 Co", 0.17]], "structure_Å": "Cl1 0.00 0.00 3.08; Si2 -1.02 -1.43 2.00; H3 -2.58 -0.83 1.75; Cl4 -1.48 -2.91 3.37; Co(s) -2.30 -0.97 0.18; Si(s) -0.27 -2.46 0.02"}, "run_times": ["a search for a fragment's poses with the learned potential PET-MAD (94 atoms): 740 s on 16 vCPUs (Intel Xeon).", "relaxations with a learned potential, and not DFT (94 atoms): 23 s on one shared H100.", "rev-vdW-DF2 relaxation of a slab, 6 runs (90 to 94 atoms): 25 to 282 s each on 16 vCPUs (AMD EPYC, Intel Xeon).", "rev-vdW-DF2 single point on a slab, with a search for lower electronic states, 3 runs (90 to 94 atoms): 59 to 673 s each on 16 vCPUs (AMD EPYC, Intel Xeon).", "r²SCAN+rVV10 single point on a slab, with a search for lower electronic states, 2 runs (90 to 94 atoms): 132 to 203 s each on 16 vCPUs (AMD EPYC).", "optB88-vdW single point on a slab, with a search for lower electronic states, 2 runs (90 to 94 atoms): 151 to 154 s each on 16 vCPUs (Intel Xeon).", "RPBE single point on a slab, with a search for lower electronic states, 2 runs (90 to 94 atoms): 36 to 38 s each on 16 vCPUs (AMD EPYC).", "rev-vdW-DF2 force constants of an adsorbate by finite differences in the DFT code (94 atoms): 401 s on 16 vCPUs (AMD EPYC)."]}